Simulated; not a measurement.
{"formula": "MnFeAs", "space_group": "P4/nmm", "property": "Bader charges", "method": {"name": "r²SCAN, with Bader's analysis of the density", "program": "our DFT code", "known_error": "In our tests on over 100 crystals, our DFT code's and VASP's mean charges of an element differed by 0.01 e in the median, and by about 0.3 e at most, in perchlorates, where our DFT code's match a calculation with all the electrons."}, "notes": ["A Bader charge is not an oxidation state: in a salt it's usually smaller, and in an alloy it also counts how the atoms share the space.", "Our own script averages the atoms' charges, and gives any maximum of the density on a bond between two like atoms of a non-metal or metalloid to those atoms.", "Electrons between the atoms, as in an electride, count as an atom's unless the density has a maximum there.", "The remaining notes are on the crystal's structure and ground state.", "r²SCAN puts the magnetic metals Cr, Fe and Co too low in energy beside many of their compounds, so one that has been made can seem unstable, most of all where that element is among its competing phases.", "A non-collinear magnetic order, of which none was calculated, may be lower.", "In square sheets of Fe in tetrahedra, r²SCAN gives moments that are too large, and often a gap. Real crystals with such sheets are mostly metals, with smaller moments or, as in FeSe and LiFeAs, no magnetic order.", "r²SCAN can give a metal moments that are too large, or that the real one lacks, and can choose the wrong order.", "r²SCAN's large moments on Mn made several metals' volumes over 5% too large in our tests."], "caution": "The crystal's structure or ground state is in some doubt; see the notes after the results.", "values": {"mean_charges_e": {"Mn": 0.84, "Fe": 0.32, "As": -1.16}, "mean_basin_volumes_Å3": {"Mn": 12.0, "Fe": 11.6, "As": 20.3}}, "structure": {"origin_choice": 2, "cell": {"a": 3.693, "c": 6.436}, "sites": [["Mn", "2c", 0.25, 0.25, 0.3436], ["Fe", "2a", 0.75, 0.25, 0], ["As", "2c", 0.25, 0.25, 0.7325]], "relaxed_in": "r²SCAN", "starting_structure": "a calculated one from the Materials Project"}, "ground_state": {"method": "r²SCAN", "program": "our DFT code", "energy_above_hull_meV_per_atom": 4, "magnetic_order": "ferrimagnetic", "kind_of_order_is_decided_in_this_method": false}, "notes_on_the_results": {"notes": ["The remaining notes are on the crystal's structure and ground state.", "The magnetic order is undecided, since the lowest states are too close to rank with confidence.", "In its magnetic order, a distortion shifts atoms by up to 0.02 Å, which is averaged out in the structure that is given."]}, "run_times": {"this_property": ["Our DFT code, r²SCAN single point with Bader charges (6 atoms, 1,024 k-points, spin-polarised): 52 s on 4 vCPUs (AMD EPYC)."]}}